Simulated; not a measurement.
{"formula": "In4As3P", "space_group": "P-43m", "property": "point defect", "of": {"defect": "P on In's site"}, "method": {"name": "HSE06 supercell at one k-point, with the atoms relaxed from where r²SCAN+rVV10 left them after a search in PBEsol, and corrected for its size, with r²SCAN+rVV10's changes of energy in a larger supercell of 96 atoms", "program": "VASP 6.6.1, with our DFT code for the band gap and the permittivities, and pydefect 0.10.1 for the correction", "known_error": "This sort of defect wasn't checked systematically, but donors' levels deeper than 0.1 eV were 0.3 eV from measured ones on average, and anion vacancies' 0.5 eV; those tests had no larger supercell and no relaxation in the hybrid."}, "notes": ["Charges from +2 to −4 were calculated, in a supercell of 48 atoms whose images lie 10.4 Å apart. There, at one mean-value k-point, away from Γ, VASP relaxed 29 defect structures with PBEsol, and then, with r²SCAN+rVV10, the best at each charge that the defect held. A relaxation stops, often at its first step in the second functional, once it is predicted to gain under 4 meV more in the first or 8 meV in the second, and that gain is counted. One that runs out of steps may have up to 50 meV left. The size correction (after Kumagai and Oba) uses a static permittivity of 13.9, from our DFT code's perturbation theory with r²SCAN. That functional gives this crystal a direct gap of only 0.37 eV, so the permittivity is a rough one, from a coarse k-mesh that avoids the points of high symmetry.", "A shallow level's depth isn't the hybrid's own, since the model takes its mass and permittivity from the study in r²SCAN."], "caution": "Some of these results are doubtful; see the notes after them.", "structure": {"cell": {"a": 6.032}, "sites": [["In", "4e", 0.246, 0.246, 0.246], ["As", "3c", 0, 0.5, 0.5], ["P", "1a", 0, 0, 0]], "relaxed_in": "r²SCAN+rVV10", "starting_structure": "an ordered model of a disordered alloy, made by putting other elements into a structure from the Materials Project or the Crystallography Open Database and relaxing it with the learned potential PET-OMat"}, "values": {"host_band_gap_eV": 0.65, "stable_charges": [2, 1, 0], "transition_levels": [{"charges": "+2/+1", "above_valence_band_eV": 0.64, "below_conduction_band_eV": 0.02, "kind": "shallow donor"}, {"charges": "+1/0", "above_valence_band_eV": 0.65, "below_conduction_band_eV": 0.0, "kind": "shallow donor"}]}, "ground_state": {"method": "r²SCAN+rVV10", "program": "our DFT code", "energy_above_hull_meV_per_atom": 3, "magnetic_order": "none"}, "notes_on_the_results": {"notes": ["VASP then relaxed the perfect cell and seven of the defect's structures in HSE06, on the same lattice but without dispersion forces. The perfect cell's atoms hardly moved. The valence-band top is the perfect cell's highest level, moved by r²SCAN's step from its k-point to the true top, and the gap of 0.7 eV is HSE06's by our DFT code.", "With r²SCAN+rVV10, VASP also relaxed the states that are stable or nearly so in a larger supercell, of 96 atoms whose images lie 14.8 Å apart, and corrected them likewise. That changed their energies by +0.04 eV at +2, −0.02 eV at +1 and −0.05 eV at 0. HSE06 wasn't run in that cell, and its energies at those charges are given the same changes.", "As the Fermi level rises through the gap, the defect's charge goes from +2 to +1, then 0. (+2/+1) is shallow: no deeper state of its electron was found, and a hydrogen-like model with a calculated band mass of 0.056 free-electron masses binds it by roughly 0.016 eV. (+1/0) is shallow: no deeper state of its electron was found, and a hydrogen-like model with a calculated band mass of 0.056 free-electron masses binds it by under 0.01 eV. No negative state was found to be stable in the gap (though the crossing (+2/−1) lies only 0.44 eV inside the conduction band).", "Counting from the valence-band top, the study from r²SCAN+rVV10's energies, in the same gap, has (+2/+1) at 0.56 eV; (+1/0) not settled.", "At a charge of +2, it has 1 P at 2.26 Å and 3 As at 2.38 Å, where In had 1 P at 2.57 Å and 3 As at 2.63 Å.", "At a charge of 0 it can rearrange, but the best such structure that was found misses being stable by 0.36 eV where it comes nearest: it has 1 P at 2.24 Å and 2 As at 2.38 Å, where In had 1 P at 2.57 Å and 3 As at 2.63 Å (of which 1 As is now 3.59 Å away), and lies 1.3 Å off the site.", "The defect's own relaxation in HSE06 gained 0.01 eV at +2, 0.01 eV at +1, 0.01 eV at 0, 0.03 eV at −1, 0.04 eV at −2, 0.02 eV at −3 and 0.03 eV at −4.", "With so narrow a gap in r²SCAN the bands are far from parabolic, so the band mass is rough, and so is a shallow level's depth. Only the nearest neighbours are listed, so longer bonds may be left out.", "Another form of this crystal is 1 meV per atom lower, so this one may be unstable to a distortion that this supercell can't hold.", "The remaining notes are on the crystal's structure and ground state.", "In r²SCAN+rVV10, a gap as narrow as this crystal's is often half the real one, or less."]}, "run_times": {"this_property": ["Our DFT code, r²SCAN single point, 2 runs (8 atoms): 6 s (54 k-points) and 9 s (256 k-points) on 4 vCPUs (AMD EPYC).", "Our DFT code, r²SCAN single point with band energies, 4 runs (8 atoms, 5×5×5 k-mesh): from 6 s (bands at 2 k-points) to 11 s (bands at 4 k-points) on 4 vCPUs (AMD EPYC), summing to 37 s.", "Our DFT code, HSE06 single point with band energies (8 atoms, 5×5×5 k-mesh, bands at 2 k-points): 53 s on 16 vCPUs (AMD EPYC).", "Our DFT code, r²SCAN DFPT permittivity and Born charges with their ground state (8 atoms, 54 k-points): 2.2 min on 4 vCPUs (AMD EPYC).", "Our DFT code, r²SCAN DFPT Γ-point phonons with their ground state (8 atoms, 54 k-points): 11 min on 4 vCPUs (AMD EPYC).", "pydefect, finite-size charge corrections, 38 runs: 1 to 3 s each on 4 vCPUs, summing to 72 s.", "Its runs, timed or not, include those on the perfect crystal, and the semilocal search for the defect's structures."]}}